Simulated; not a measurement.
{"formula": "SeS", "space_group": "C2", "property": "band gap", "method": {"name": "HSE06, without phonons or spin–orbit coupling, but for the values that name the coupling", "program": "dft", "known_error": "In our tests on 150 semiconductors to which it gave 1 to 4 eV, HSE06 missed the measured gap by 0.3 eV on average, and was up to about 1 eV too narrow in ionic ones."}, "notes": ["HSE06's band edges were sought on its k-mesh, at points where the ground state's bands lie at or near their edges, and where its own levels pointed to a narrower gap. So a place that symmetry doesn't fix is usually taken from those bands, and is only rough.", "Coordinates of k are in the reciprocal axes of the conventional cell."], "caution": "The crystal's structure or ground state is in some doubt; see the notes after the results.", "values": {"band_gap_eV": 2.2, "gap_type": "indirect", "valence_top_at": "near k = (0, 0.44, 0)", "conduction_bottom_at": "Γ", "least_direct_gap_eV": 2.47, "least_direct_gap_at": "Γ", "band_gap_with_spin_orbit_eV": 2.18}, "structure": {"cell": {"a": 8.058, "b": 5.38, "c": 5.014, "beta": 89.93}, "sites": [["Se", "4c", 0.1086, 0, 0.1683], ["S", "4c", 0.0966, 0.3586, 0.3542]], "relaxed_in": "r²SCAN+rVV10", "starting_structure": "a calculated one from the Alexandria database"}, "ground_state": {"method": "r²SCAN+rVV10", "program": "dft", "energy_above_hull_meV_per_atom": 56, "band_gap_eV": 1.51, "magnetic_order": "none"}, "notes_on_the_results": {"notes": ["The gap with spin–orbit coupling is HSE06's, less the 0.02 eV that the coupling takes from the gap in r²SCAN on this structure.", "The remaining notes are on the crystal's structure and ground state.", "The crystal's relaxation moved far from the starting structure.", "Another structure of this formula, one built by analogy with a form of TeSe, in space group P1, lies 14 meV per atom below the crystal."]}, "run_times": {"this_property": ["HSE06 single point with band energies (4 atoms, 90 k-points, bands at 5 k-points): 29 s on 16 vCPUs (AMD EPYC).", "r²SCAN single point, 2 runs (4 atoms): 2 s (72 k-points) and 10 s (360 k-points) on 4 vCPUs.", "r²SCAN single point with band energies, 2 runs (4 atoms, 72 k-points): 4 s (bands at 39 k-points) and 10 s (bands at 155 k-points) on 4 vCPUs (AMD EPYC).", "r²SCAN+SOC single point with band energies (4 atoms, 72 k-points, with a search for the band edges): 86 s on 16 vCPUs (Intel Xeon).", "Together these used 32 vCPU-minutes.", "Of these, the runs added for a study of the band edges with spin–orbit coupling used 25 vCPU-minutes."]}}